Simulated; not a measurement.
{"formula": "Mg2SnCl6", "space_group": "P-31m", "property": "relaxed structure and formation energy", "method": {"name": "r²SCAN+rVV10", "program": "dft"}, "notes": ["A learned potential took the relaxation's first steps, and DFT finished it. No distortion of lower symmetry was looked for, except any that an order of spins or orbitals brings, so the crystal may be unstable against one.", "The values with spin–orbit coupling rest on a further run, with no atom moved. All the others leave it out.", "The hull is built from a list of measured and predicted phases of these elements, in the same method. Most of those were relaxed by a learned potential and then loosely by DFT, which in a few left the potential's cell as it was.", "The formation energy is relative to hcp Mg, grey Sn and Cl₂ molecules.", "Our list of phases has no other structure of this formula, so none was compared.", "The gap of a halide in r²SCAN+rVV10 is typically 25 to 35% too narrow, by our tests.", "With spin–orbit coupling a gap in r²SCAN+rVV10 is usually too narrow, so it needn't be nearer the real one than the gap without."], "values": {"formation_energy_eV_per_atom": -1.864, "energy_above_hull_meV_per_atom": 28, "cohesive_energy_eV_per_atom": 3.53, "band_gap_eV": 3.86, "gap_is_direct": false, "least_direct_gap_eV": 3.91, "density_g_per_cm3": 2.89, "volume_Å3_per_atom": 24.25, "magnetic_order": "none", "formation_energy_with_spin_orbit_eV_per_atom": -1.861, "band_gap_with_spin_orbit_eV": 3.65, "least_direct_gap_with_spin_orbit_eV": 3.68, "dimensions_of_bonding": 3, "is_polar": false, "nearest_neighbours_Å": {"Mg–Cl": 2.5, "Sn–Cl": 2.85}, "neighbours": {"Mg": "6 Cl at 2.50 Å [MgCl₆ octahedron, angles 84 to 94°]", "Sn": "6 Cl at 2.85 Å [SnCl₆ octahedron]", "Cl": "2 Mg at 2.50 Å (96° apart) and 1 Sn at 2.85 Å"}, "shortest_distances_of_other_pairs_Å": {"Mg–Mg": 3.72}, "lowest_mixture_of_other_formulas": [{"formula": "MgCl2", "space_group": "R-3m", "share_of_atoms": 0.667, "formation_energy_eV_per_atom": -2.229, "structure_is_from": "the Materials Project"}, {"formula": "SnCl2", "space_group": "Pnma", "share_of_atoms": 0.333, "formation_energy_eV_per_atom": -1.218, "structure_is_from": "the Materials Project"}], "energy_above_that_mixture_meV_per_atom": 28}, "structure": {"cell": {"a": 6.443, "c": 6.072}, "sites": [["Mg", "2c", "1/3", "2/3", 0], ["Sn", "1b", 0, 0, 0.5], ["Cl", "6k", 0.3625, 0, 0.2319]], "relaxed_in": "r²SCAN+rVV10", "before_relaxation": {"source": "a calculated one from the Alexandria database", "space_group": "P-31m", "cell": {"a": 6.528, "c": 6.188}, "sites": [["Mg", "2c", "1/3", "2/3", 0], ["Sn", "1b", 0, 0, 0.5], ["Cl", "6k", 0.3608, 0, 0.2285]]}}, "notes_on_the_results": {"notes": ["Through its 6 Cl, Mg shares edges with 3 Mg, and corners with 6 Sn. Through its 6 Cl, Sn shares corners with 12 Mg.", "No moments survive from a start with parallel spins.", "The band gap is indirect, from A to a point near k = (0.52, −0.24, 0.29). The least direct gap lies at a point near k = (0.64, −0.32, 0.19). Here k is in the reciprocal axes of the conventional cell."], "on_the_method": {"known_error": "On compounds with a large volume per atom in our tests, it missed measured formation enthalpies by 0.06 eV per atom and volumes by 1.7% on average. Its competing phases and elements may have used any of our builds. Put on one zero, their energies agreed within 0.13 meV per atom in nine of ten, but about one magnetic run in fifty ended in another state."}}, "run_times": {"relaxation_and_ground_state": ["The learned potential PET-MAD, first guess at the structure, which DFT may not use (9 atoms): 9 s on 4 vCPUs (AMD EPYC).", "r²SCAN+rVV10 single point, 3 runs (9 atoms): from 12 s (36 k-points) to 19 s (6×6×6 k-mesh) on 4 vCPUs (Intel Xeon), summing to 46 s.", "r²SCAN+rVV10 relaxation (9 atoms, 4×4×4 k-mesh, 6 steps): 15 s on 4 vCPUs (Intel Xeon).", "r²SCAN+rVV10 single point with band energies, 3 runs (9 atoms, 4×4×4 k-mesh): from 11 s (bands at 35 k-points) to 14 s (bands at 62 k-points) on 4 vCPUs (Intel Xeon), summing to 38 s.", "r²SCAN+rVV10+SOC single point with band energies, 2 runs (9 atoms, 36 k-points): 6 s (bands at 11 k-points) and 7 s (with a search for the band edges over many further k-points) on 16 vCPUs (Intel Xeon).", "Together these used 11 vCPU-minutes."]}}